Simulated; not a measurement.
{"formula": "Hf2Zr2Pd", "space_group": "C2/m", "property": "relaxed structure and formation energy", "method": {"name": "r²SCAN", "program": "dft", "known_error": "On alloys and other crystals with few anions or none in our tests, it missed measured formation enthalpies by 0.05 eV per atom and volumes by 1.5% on average. Its competing phases and elements may have used any of our builds. Put on one zero, their energies agreed within 0.13 meV per atom in nine of ten, but about one magnetic run in fifty ended in another state."}, "notes": ["A learned potential took the relaxation's first steps, and DFT finished it. No distortion of lower symmetry was looked for, except any that an order of spins or orbitals brings, so the crystal may be unstable against one.", "The values with spin–orbit coupling rest on a further run, with no atom moved. All the others leave it out.", "The hull is built from a list of measured and predicted phases of these elements, in the same method. Most of those were relaxed by a learned potential and then loosely by DFT, which in a few left the potential's cell as it was.", "In our tests the cohesive energies of 22 transition metals missed by 0.4 eV per atom on average, and a compound carries its elements' errors in proportion.", "The states at the Fermi level are averaged over about 0.1 eV.", "The formation energy is relative to hcp Hf, ω-Zr (lower in r²SCAN than its usual form) and fcc Pd (ferromagnetic in r²SCAN, unlike the real metal; the moments lower that metal by about 10 meV per Pd atom).", "Our list of phases has no other structure of this formula, so none was compared."], "structure": {"cell": {"a": 11.154, "b": 3.337, "c": 7.87, "beta": 134.93}, "sites": [["Hf", "4i", 0.4125, 0, 0.6306], ["Zr", "4i", 0.2111, 0, 0.7985], ["Pd", "2a", 0, 0, 0]], "relaxed_in": "r²SCAN", "before_relaxation": {"source": "a calculated one from the Alexandria database", "space_group": "C2/m", "cell": {"a": 11.18, "b": 3.337, "c": 7.86, "beta": 134.53}, "sites": [["Hf", "4i", 0.4121, 0, 0.6288], ["Zr", "4i", 0.2107, 0, 0.7985], ["Pd", "2a", 0, 0, 0]]}}, "values": {"formation_energy_eV_per_atom": -0.236, "energy_above_hull_meV_per_atom": 81, "cohesive_energy_eV_per_atom": 5.88, "band_gap_eV": 0.0, "states_at_fermi_level_per_eV_per_atom": 0.91, "unenhanced_sommerfeld_coefficient_mJ_per_K2_per_mol_of_atoms": 2.14, "density_g_per_cm3": 10.34, "volume_Å3_per_atom": 20.74, "magnetic_order": "none", "formation_energy_with_spin_orbit_eV_per_atom": -0.239, "band_gap_with_spin_orbit_eV": 0.0, "states_at_fermi_level_with_spin_orbit_per_eV_per_atom": 0.9, "dimensions_of_bonding": 3, "is_polar": false, "nearest_neighbours_Å": {"Hf–Pd": 2.86, "Zr–Pd": 2.91}, "neighbours": {"Hf": "2 Pd at 2.86 Å, 6 Zr at 3.07 to 3.34 Å and 5 Hf (2 at 3.10, 2 at 3.34 and 1 at 3.70 Å) [1 more Pd at 3.68 Å]", "Zr": "2 Pd at 2.91 Å, 6 Hf at 3.07 to 3.34 Å and 5 Zr (2 at 3.12, 2 at 3.34 and 1 at 3.60 Å)", "Pd": "4 Hf at 2.86 Å, 4 Zr at 2.91 Å and 2 Pd at 3.34 Å"}, "lowest_mixture_of_other_formulas": [{"formula": "HfZr2", "space_group": "P6/mmm", "share_of_atoms": 0.4, "formation_energy_eV_per_atom": -0.03, "structure_is_from": "OQMD"}, {"formula": "HfZrPd", "space_group": "I4mm", "share_of_atoms": 0.4, "formation_energy_eV_per_atom": -0.505, "structure_is_from": "Alexandria"}, {"formula": "Hf2Pd", "space_group": "I4/mmm", "share_of_atoms": 0.2, "formation_energy_eV_per_atom": -0.514, "structure_is_from": "the Materials Project"}], "energy_above_that_mixture_meV_per_atom": 81}, "notes_on_the_results": {"notes": ["No lower state came from starting with parallel or opposed spins."]}, "run_times": {"relaxation_and_ground_state": ["The learned potential PET-MAD, first guess at the structure, which DFT may not use (5 atoms): 11 s on 4 vCPUs (Intel Xeon).", "r²SCAN single point, 13 runs (5 atoms): from 8 s (384 k-points, light settings) to 60 s (375 k-points, spin-polarised, light settings) on 4 vCPUs (Intel Xeon), summing to 5.6 min.", "r²SCAN single point, 4 runs (10 atoms, 192 k-points, spin-polarised, light settings): 14 to 28 s each on 16 vCPUs (Intel Xeon), summing to 83 s.", "r²SCAN relaxation, 2 runs (5 atoms): 21 s (900 k-points, 6 steps) and 24 s (375 k-points, 8 steps) on 16 vCPUs (Intel Xeon).", "r²SCAN single point with band energies (5 atoms, 432 k-points, bands at 608 k-points): 7 s on 16 vCPUs (AMD EPYC).", "r²SCAN single point with density of states (5 atoms, 192 k-points, 1,536-point k-mesh for the density of states): 9 s on 16 vCPUs (Intel Xeon).", "r²SCAN+SOC single point with density of states (5 atoms, 192 k-points, 1,536-point k-mesh for the density of states): 37 s on 16 vCPUs (Intel Xeon).", "Together these used 71 vCPU-minutes."]}}